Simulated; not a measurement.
{"formula": "Y2Ag2SeS3", "space_group": "Cm", "property": "relaxed structure and formation energy", "method": {"name": "r²SCAN", "program": "dft", "known_error": "On compounds other than oxides and halides in our tests, it missed measured formation enthalpies by 0.06 eV per atom and volumes by 1.6% on average. Its competing phases and elements may have used any of our builds. Put on one zero, their energies agreed within 0.13 meV per atom in nine of ten, but about one magnetic run in fifty ended in another state."}, "notes": ["A learned potential took the relaxation's first steps, and DFT finished it. No distortion of lower symmetry was looked for, except any that an order of spins or orbitals brings, so the crystal may be unstable against one.", "The hull is built from a list of measured and predicted phases of these elements, in the same method. Most of those were relaxed by a learned potential and then loosely by DFT, which in a few left the potential's cell as it was.", "In our tests the cohesive energies of 22 transition metals missed by 0.4 eV per atom on average, and a compound carries its elements' errors in proportion.", "A label such as Y1 counts that element's sites, in the structure's order.", "The formation energy is relative to fcc Ag, hcp Y (ferromagnetic in r²SCAN, unlike the real metal; the moments lower that metal by about 40 meV per Y atom), trigonal Se and orthorhombic S₈.", "Our list of phases has no other structure of this formula, so none was compared.", "r²SCAN puts Cu's and Ag's filled d levels too high, so such a compound's gap is typically 0.6 to 1.1 eV too narrow, and can close."], "values": {"formation_energy_eV_per_atom": -1.528, "energy_above_hull_meV_per_atom": 27, "cohesive_energy_eV_per_atom": 4.7, "band_gap_eV": 1.48, "gap_is_direct": true, "least_direct_gap_eV": 1.48, "density_g_per_cm3": 5.23, "volume_Å3_per_atom": 22.56, "magnetic_order": "none", "dimensions_of_bonding": 3, "is_polar": true, "nearest_neighbours_Å": {"Ag–S": 2.61, "Ag–Se": 2.67, "Y–S": 2.74}, "neighbours": {"Ag": "3 S (2 at 2.61 and 1 at 2.62 Å), 1 Se at 2.67 Å and 4 Y at 3.35 to 3.49 Å", "Y1": "4 S (1 at 2.74 and 3 at 2.78 Å), 2 Se at 2.86 and 2.87 Å and 2 Ag at 3.35 Å [YS₄Se₂ octahedron, angles 85 to 97°]", "Y2": "5 S (2 at 2.76, 1 at 2.77 and 2 at 2.78 Å), 1 Se at 2.89 Å and 4 Ag (2 at 3.44 and 2 at 3.49 Å) [YS₅Se octahedron, angles 83 to 97°]", "Se": "2 Ag at 2.67 Å and 3 Y (1 at 2.86, 1 at 2.87 and 1 at 2.89 Å)", "S1": "2 Ag at 2.61 Å and 3 Y (1 at 2.74, 1 at 2.77 and 1 at 2.78 Å)", "S2": "2 Ag at 2.61 and 2.62 Å and 3 Y (1 at 2.76 and 2 at 2.78 Å)"}, "lowest_mixture_of_other_formulas": [{"formula": "Y2S3", "space_group": "Ia-3", "share_of_atoms": 0.625, "formation_energy_eV_per_atom": -2.408, "structure_is_by_analogy": true}, {"formula": "Ag2Se", "space_group": "P2_12_12_1", "share_of_atoms": 0.375, "formation_energy_eV_per_atom": -0.132, "structure_is_from": "the Materials Project"}], "energy_above_that_mixture_meV_per_atom": 27}, "structure": {"cell": {"a": 9.465, "b": 9.226, "c": 4.135, "beta": 90.85}, "sites": [["Ag", "4b", 0, 0.2493, 0], ["Y", "2a", 0.2401, 0, 0.7917], ["Y", "2a", 0.7544, 0, 0.2519], ["Se", "2a", 0.4501, 0, 0.3001], ["S", "2a", 0.0468, 0, 0.2802], ["S", "4b", 0.2482, 0.3004, 0.7555]], "relaxed_in": "r²SCAN", "before_relaxation": {"source": "a calculated one from the Open Quantum Materials Database", "space_group": "Cm", "cell": {"a": 9.478, "b": 9.229, "c": 4.161, "beta": 90.9}, "sites": [["Ag", "4b", 0, 0.2493, 0], ["Y", "2a", 0.2404, 0, 0.8007], ["Y", "2a", 0.7547, 0, 0.2336], ["Se", "2a", 0.4517, 0, 0.3055], ["S", "2a", 0.0467, 0, 0.2838], ["S", "4b", 0.2482, 0.2994, 0.7436]]}}, "notes_on_the_results": {"notes": ["Through its 1 Se and 3 S, Ag shares edges with 4 Y, and corners with 4 Ag (Ag–S/Se–Ag 120 to 130°) and 4 Y. Through its 2 Se and 4 S, Y1 shares edges with 4 Ag and 2 Y, and corners with 4 Ag and 8 Y (Y–S/Se–Y 129 to 139°). Through its 1 Se and 5 S, Y2 shares edges with 4 Ag and 2 Y, and corners with 4 Ag and 8 Y (Y–S/Se–Y 129 to 139°).", "The Y₂S₃ in the mixture lies 9 meV per atom below a measured form, which is in space group P2_1/m (COD 4030479).", "No moments survive from a start with parallel spins.", "The band gap is direct, at Γ."]}, "run_times": {"relaxation_and_ground_state": ["The learned potential PET-MAD, first guess at the structure, which DFT may not use (8 atoms): 10 s on 4 vCPUs (AMD EPYC).", "r²SCAN single point, 2 runs (8 atoms): 15 s (48 k-points, spin-polarised) and 29 s (192 k-points) on 4 vCPUs (AMD EPYC).", "r²SCAN relaxation (8 atoms, 48 k-points, 4 steps): 18 s on 4 vCPUs (AMD EPYC).", "r²SCAN single point with band energies, 2 runs (8 atoms, 48 k-points): 12 s (bands at 21 k-points) and 25 s (bands at 121 k-points) on 4 vCPUs (AMD EPYC).", "Together these used 7.3 vCPU-minutes."]}}